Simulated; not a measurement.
{"formula": "MnGa4", "space_group": "Im-3m", "property": "relaxed structure and ground state", "method": {"name": "RPBE", "program": "dft", "in_general": "The crystal is relaxed with density functional theory in a plane-wave PAW code, using RPBE, a GGA functional, with spin. DFT starts from a learned potential's guess (PET-MAD or PET-OMat) where that lies near the starting structure, and from the starting structure too where the guess goes far. A few collinear magnetic orders are tried wherever a moment survives, and the relaxation keeps the starting symmetry unless such an order lowers it. All this is at 0 K, for perfectly ordered crystals, without zero-point energy, spin–orbit coupling, a Hubbard U or long-range dispersion forces."}, "structure": {"cell": {"a": 5.653}, "sites": [["Mn", "2a", 0, 0, 0], ["Ga", "8c", 0.25, 0.25, 0.25]], "relaxed_in": "RPBE", "starting_structure": "a calculated one from the Materials Project", "before_relaxation": {"space_group": "Im-3m", "cell": {"a": 5.544}, "sites": [["Mn", "2a", 0, 0, 0], ["Ga", "8c", 0.25, 0.25, 0.25]]}}, "values": {"volume_Å3_per_atom": 18.06, "density_g_per_cm3": 6.14, "formation_energy_eV_per_atom": -0.165, "band_gap_eV": 0.0, "magnetic_order": "antiferromagnetic", "net_spin_moment_μB_per_formula_unit": 0.0, "largest_atomic_spin_moment_μB": 1.36}, "notes_on_the_results": {"notes": ["Relaxed MnGa₄: space group Im-3m, 5 atoms in the primitive cell, 18.06 Å³ per atom, 6.14 g/cm³", "Neighbours: Mn has 8 Ga at 2.45 Å [cube]. Ga has 2 Mn at 2.45 Å (180° apart) and 6 Ga at 2.83 Å.", "Formation energy: −0.165 eV per atom, from α-Mn (space group I-43m, taken as ferrimagnetic, unlike the real metal) and α-Ga (space group Cmce).", "Magnetism: antiferromagnetic, with no net moment. Spins are opposed in all of the Mn–Mn pairs at 4.90 Å and in none at 5.65 Å. The spins form alternating (100) layers, 2.8 Å apart. The moments within atomic spheres, whose radii are about 0.4 of each atom's shortest bond and so grow with it, are Mn ±1.36 μB.", "This is the lowest state found from nine collinear starts. On the structure relaxed from parallel spins, rougher runs with fewer k-points give the states these energies in meV per Mn, by the share of Mn–Mn pairs that are opposed: this order (all at 4.90 Å), −63; parallel (0.8 μB on Mn), 0; half at 4.90 Å (0.9 μB on Mn), +42; no moments, +51. With the full k-points, and relaxed only where that promised a gain, this state lies 61 meV per Mn below parallel spins. Relaxing this order promised next to no gain, so its structure is the one to which the parallel start relaxed.", "Band gap (RPBE): none, so it is a metal. The density of states at the Fermi level, averaged over about 0.1 eV, is 0.29 per eV per atom."]}, "run_times": {"this_calculation": ["RPBE single point, 15 runs: from 4 s (5 atoms, 5×5×5 k-mesh, spin-polarised) to 33 s (10 atoms, 500 k-points, spin-polarised) on 4 vCPUs (Intel Xeon), summing to 3.0 min.", "RPBE relaxation, 2 runs (5 atoms, 8×8×8 k-mesh, spin-polarised): 9 s (2 steps) and 12 s (5 steps) on 4 vCPUs (Intel Xeon).", "RPBE relaxation (10 atoms, 240 k-points, spin-polarised, 7 steps): 16 s on 16 vCPUs (Intel Xeon).", "RPBE single point with band energies (10 atoms, 500 k-points, bands at 68 k-points, spin-polarised): 25 s on 4 vCPUs (Intel Xeon).", "Together these used 19 vCPU-minutes."]}}